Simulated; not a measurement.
{"formula": "YNiAl", "space_group": "Pbcm", "property": "orbital make-up of the electronic states", "method": {"name": "r²SCAN, with Löwdin's projections of the states", "program": "our DFT code", "known_error": "In our tests on 61 crystals, our DFT code and VASP agreed within 0.05 eV on a centre and 1 point on a share nine times in ten, but another choice of orbitals often changes a share by 10 to 60% of itself, and typically moves a centre by 0.1 eV, or by 0.3 for an early metal's d and 0.7 for a metal's p."}, "notes": ["Our DFT code projects the states on free atoms' orbitals, made orthogonal by Löwdin's method, and our own script averages over energy, so counts and shares are approximate.", "A shell's centre is the mean energy of the middle 80% of its filled states, over all its element's atoms, and its marks are the means around their 10% and 90% points. Its count includes its share of the bonds, so a formally empty shell has one too.", "Energies are from the Fermi level, and states are counted down to −12 eV, or −17 for Y 4d and Al 3p. A shell may have gaps between its marks, so its centre is a mean and needn't be a level. Weight in a distant band can pull a mark far out, and the centre too.", "Densities of states are of both spins, and are converged to about 5%, except beside narrow peaks and in dips. Those at the Fermi level are averaged over about 0.1 eV, so beside a steep edge they take in its tail.", "The rest of the states lies in shells that aren't named, such as most elements' outer s, or in no orbital, as between the atoms. Most metals' empty p shells aren't projected on, so their neighbours' counts and shares take in part of that weight.", "The d shell of Y is wide enough to take in part of the neighbours' states, so its weight in the filled states and at the Fermi level can be too high."], "caution": "The crystal's structure or ground state is in some doubt; see the notes after the results.", "values": {"filled_shells": {"Y 4d": {"electrons_per_atom": 2.1, "centre_eV": -2.03, "lower_mark_eV": -5.0, "upper_mark_eV": -0.3}, "Ni 3d": {"electrons_per_atom": 8.9, "centre_eV": -2.04, "lower_mark_eV": -3.0, "upper_mark_eV": -1.2}, "Al 3p": {"electrons_per_atom": 2.4, "centre_eV": -3.0, "lower_mark_eV": -6.1, "upper_mark_eV": -0.6}}, "states_at_the_fermi_level_per_eV_per_atom": 0.68, "mean_states_per_eV_per_atom_in_ranges_from_the_fermi_level": {"−1.5 to 0 eV": 0.7, "−0.3 to 0 eV": 0.6, "0 to 0.3 eV": 0.67, "0 to 1.5 eV": 0.66}, "shares_at_the_fermi_level_percent": {"Y 4d": 41, "Al 3p": 23, "Ni 3d": 21, "the rest": 15}, "states_at_the_fermi_level_per_eV_per_atom_of_its_element": {"Y 4d": 0.83, "Ni 3d": 0.43, "Al 3p": 0.46}}, "structure": {"cell": {"a": 5.43, "b": 7.594, "c": 5.302}, "sites": [["Y", "4d", 0.1477, 0.0987, 0.25], ["Ni", "4d", 0.3617, 0.4672, 0.25], ["Al", "4c", 0.6226, 0.25, 0]], "relaxed_in": "r²SCAN", "starting_structure": "a calculated one from the Alexandria database"}, "ground_state": {"method": "r²SCAN", "program": "our DFT code", "energy_above_hull_meV_per_atom": 17, "magnetic_order": "none"}, "notes_on_the_results": {"notes": ["Within 1.5 eV of the Fermi level the density of states, per eV and atom and averaged over about 0.1 eV, is highest (1.42) at the lower end of that range. Within 1.5 eV of the Fermi level it is lowest (0.37) at +0.85 eV.", "The remaining notes are on the crystal's structure and ground state.", "The crystal lies 17 meV per atom above another structure of this formula, one built by analogy with a form of YNiGa, in space group Pnma.", "Another structure of this formula, one from the Materials Project in space group P-62m, lies 8 meV per atom below the crystal."]}, "run_times": {"this_property": ["Our DFT code, r²SCAN single point with density of states (12 atoms, 245 k-points, 1,404-point k-mesh for the density of states): 57 s on 16 vCPUs (Intel Xeon)."]}}